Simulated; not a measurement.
{"formula": "PdO", "space_group": "P4_2/mmc", "property": "Seebeck coefficient against doping and temperature", "of": {"carriers": "holes"}, "method": {"name": "Boltzmann equation at a constant relaxation time, on r²SCAN's bands with spin–orbit coupling", "program": "The DFT code and BoltzTraP2 26.3.1", "known_error": "In our tests on six undoped semimetals at 300 K, it had the wrong sign in four, and missed the measured coefficients by 9 to 177 μV/K. In later tests with the DFT code on ScAs and WSi₂, whose bands overlap by over 1 eV, it had the right signs, and missed their small coefficients by up to 7 μV/K. Our only test on a doped crystal whose bands overlap by over 0.1 eV in r²SCAN was Cu₃SbSe₄, which is really a semiconductor, and there it missed measured coefficients by up to 340 μV/K."}, "notes": ["BoltzTraP2 interpolated the bands from 723 k-points that symmetry leaves distinct, and misses further points near the edges by about 1 meV.", "Each mass is that of one parabolic band with as many holes and the same conductivity or Seebeck coefficient. Those are of the holes alone, and count the undoped crystal's own among them.", "The values without an axis are for grains of all orientations side by side.", "While one sign of carrier conducts, the coefficient depends on how the relaxation time changes with energy, and not on its length. The second set of values has scattering in proportion to the density of states, which in doped crystals missed measurements by more, nearly always falling short, and sometimes had the wrong sign. Among undoped semimetals it had the measured sign in CoSi, NbP, NbAs, TaAs and ScAs, but on r²SCAN's bands not in Fe₂VAl.", "Doping only moves the Fermi level in the static crystal's bands, which is crude at 10²¹ per cm³. Phonon drag and polarons are left out, and whether the crystal can be so doped or so heated isn't calculated."], "caution": "Some of these results are doubtful; see the notes after them.", "values": {"net_doping_per_cm3": [1e+18, 1e+19, 1e+20, 1e+21], "seebeck_coefficient_microvolt_per_K": {"300 K": [17, 18, 23, 47], "600 K": [24, 24, 29, 59], "900 K": [26, 27, 30, 58]}, "seebeck_coefficient_with_scattering_by_density_of_states_microvolt_per_K": {"300 K": [-12, -12, -11, 9], "600 K": [-23, -22, -20, 3], "900 K": [-34, -34, -32, -9]}, "seebeck_coefficient_by_axis_microvolt_per_K": {"a": {"300 K": [25, 26, 31, 53], "600 K": [49, 49, 53, 76], "900 K": [63, 63, 66, 86]}, "c": {"300 K": [-7, -7, 0, 26], "600 K": [-46, -45, -41, -8], "900 K": [-70, -70, -68, -48]}}, "conductivity_over_relaxation_time_1e18_per_ohm_m_s": {"300 K": [34, 34, 35, 48], "600 K": [43, 43, 44, 52], "900 K": [53, 53, 53, 59]}, "conductivity_over_relaxation_time_by_axis_1e18_per_ohm_m_s": {"a": {"300 K": [39, 39, 40, 56], "600 K": [48, 48, 49, 62], "900 K": [57, 57, 58, 70]}, "c": {"300 K": [25, 25, 25, 30], "600 K": [34, 34, 34, 32], "900 K": [43, 43, 42, 37]}}, "undoped_seebeck_coefficient_microvolt_per_K": {"300 K": 17, "600 K": 24, "900 K": 26}, "undoped_seebeck_coefficient_with_scattering_by_density_of_states_microvolt_per_K": {"300 K": -12, "600 K": -23, "900 K": -34}, "undoped_seebeck_coefficient_by_axis_microvolt_per_K": {"a": {"300 K": 25, "600 K": 49, "900 K": 63}, "c": {"300 K": -8, "600 K": -46, "900 K": -70}}, "undoped_conductivity_over_relaxation_time_1e18_per_ohm_m_s": {"300 K": 34, "600 K": 43, "900 K": 53}, "undoped_conductivity_over_relaxation_time_by_axis_1e18_per_ohm_m_s": {"a": {"300 K": 39, "600 K": 48, "900 K": 57}, "c": {"300 K": 25, "600 K": 34, "900 K": 43}}, "undoped_carriers_of_each_sign_per_cm3": {"300 K": 3.7e+20, "600 K": 6.1e+20, "900 K": 8.9e+20}, "fermi_level_below_the_valence_band_top_eV": {"300 K": [0.12, 0.12, 0.13, 0.18], "600 K": [0.11, 0.11, 0.12, 0.17], "900 K": [0.1, 0.1, 0.11, 0.16]}, "conductivity_mass_in_electron_masses": {"300 K": [0.66, 0.67, 0.68, 0.8], "600 K": [0.83, 0.83, 0.84, 0.92], "900 K": [0.99, 0.99, 0.99, 1.1]}, "seebeck_mass_in_electron_masses": {"300 K": [2.5, 2.5, 2.6, 3.0], "600 K": [2.7, 2.7, 2.8, 2.9], "900 K": [2.8, 2.8, 2.8, 2.8]}, "highest_power_factor_over_relaxation_time_1e10_W_per_m_K2_s": {"300 K": 11, "600 K": 18, "900 K": 20}, "doping_at_that_power_factor_per_cm3": {"300 K": 1e+21, "600 K": 1e+21, "900 K": 1e+21}, "seebeck_coefficient_at_that_power_factor_microvolt_per_K": {"300 K": 47, "600 K": 59, "900 K": 58}, "overlap_of_these_bands_eV": 0.26}, "structure": {"cell": {"a": 3.054, "c": 5.365}, "sites": [["Pd", "2c", 0, 0.5, 0], ["O", "2e", 0, 0, 0.25]], "relaxed_in": "r²SCAN", "starting_structure": "a measured one from the Crystallography Open Database"}, "ground_state": {"method": "r²SCAN", "program": "dft", "energy_above_hull_meV_per_atom": 0, "magnetic_order": "none"}, "notes_on_the_results": {"notes": ["The undoped crystal's own electrons and holes change the coefficient by 10 μV/K or more up to 10²¹ per cm³ at 300 K, up to 10²¹ at 600 K and up to 10²¹ at 900 K, and the second set's often at heavier doping and lower temperature too. Those values hang on the overlap, and on giving electrons and holes the same relaxation time. r²SCAN can close a real gap.", "The bands have an overlap of 0.26 eV, against an overlap of 0.36 eV without spin–orbit coupling. A narrow gap or an overlap can change much with the method, and these results with it.", "Within 0.3 eV of their top, the valence bands have maxima at M (one valley), at a point near k = (0.5, 0.5, 0.29) (2 valleys, 0.04 eV lower) and at a point near k = (0.5, 0.29, 0) (4 valleys, 0.11 eV lower). Here k is in the reciprocal axes of the conventional cell. Valleys with a barrier of under 15 meV between them count as one.", "If the real crystal has a gap, even HSE06 may leave it too narrow or closed, since the structure was relaxed without one, which can move the bonds that set it.", "The undoped values hang on the overlap, and the coefficient above all on the assumption that electrons and holes have the same relaxation time. At 300, 600 and 900 K the two sets disagree even in its sign, so the bands alone don't settle it.", "The highest power factor is sought among the dopings of 10¹⁷ to 10²¹ per cm³ that give the coefficient the carriers' own sign, and leave the Fermi level within 0.5 eV of the overlap. At 300, 600 and 900 K it is still rising at one of those limits. At 300, 600 and 900 K its coefficient is under 100 μV/K in size, so the carriers' own conduction of heat would leave a poor thermoelectric.", "The remaining notes are on the crystal's structure and ground state.", "The ground state's bands, in r²SCAN, touch or overlap only slightly, and that functional can close a real gap."]}, "run_times": {"this_property": ["r²SCAN+SOC single point with band energies, 4 runs (4 atoms, 980 k-points): from 7 s (bands at 84 k-points) to 12 s (bands at 254 k-points) on 16 vCPUs (AMD EPYC), summing to 37 s.", "BoltzTraP2, band interpolation and Boltzmann transport (4 atoms, 4 bands, 723 irreducible k-points): 44 s on 4 vCPUs (AMD EPYC).", "BoltzTraP2, band interpolation and search for valleys (4 atoms, 4 bands, 723 irreducible k-points): 42 s on 4 vCPUs (AMD EPYC).", "Together these used 16 vCPU-minutes."]}}